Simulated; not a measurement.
{"material": "P6/mmm MgB₂(10-10) on I4/mcm Mo₅Si₃(110)", "family": "joints between two conductors", "design": {"substrate": "Mo5Si3", "film": "MgB2", "fit": 1}, "method": "One abrupt interface between two stoichiometric slabs in vacuum, at 0 K, with the film strained to the substrate. Indices are on the axes of each space group's standard setting. Each crystal was relaxed beforehand in r²SCAN+rVV10 in VASP. The learned potential PET-MAD ranked its faces and endings, and with D3 chose the arrangement, and but for magnetic metals and some other magnets set the film's thinning and inner displacements and each slab's far face, which DFT holds as they are. r²SCAN+rVV10 in our DFT code (PAW, 480 eV, dipole correction) relaxed up to 6 Å on each side of the interface, and the same atoms of each slab alone, for up to three pairs of endings. The values are those of the pair with the highest work of separation less the cost of its two cuts, which is the potential's less what the bare slabs gain in DFT.", "check_against_measurements": {"summary": "The works were compared with published values for 30 pairs. The 6 pairs of solid elements, whose values rest on estimated surface energies, were 0.27 J/m² off (root mean square), but the 24 of a metal on a carbide, nitride or boride, mostly measured as liquid drops and then raised by 28% (the median by which the solid metals' calculated surface energies exceed their liquids' measured surface tensions), were 1.3 J/m² too high on average, and their differences hardly beat predicting none (1.15 against 1.26 J/m²). The work functions of 41 faces, nearly all of elements, were 0.31 eV off, and 0.11 eV too low on average. Works between other compounds, and the distance, are unchecked. About a fifth of the library was added after this comparison: most of its magnets, ordered alloys and semimetals, every crystal of over 24 atoms, and those with Pr, Nd or a noble gas.", "properties": {"work of separation": {"bar": "missed, with an error in a change of 1.18 J/m², against a bar of 0.45 and 1.44 for predicting no change", "least_change_taken_as_resolved": "1.45 J/m²"}, "contact potential": {"bar": "missed, with an error in a change of 0.41 eV, against a bar of 0.30 and 0.82 for predicting no change", "least_change_taken_as_resolved": "0.45 eV"}}}, "warnings": ["Nothing tests how far the two crystals would react in time, or whether this interface could be grown. Other faces, endings or oxygen contents can give very different values."], "caution": "Some of these results are doubtful; see the notes after them.", "substrate": {"formula": "Mo5Si3", "space_group": "I4/mcm", "lattice_lengths_A": [9.634, 9.634, 4.892], "face": "(110)", "cells_in_the_ending": 1, "outer_planes_before_relaxing": "Mo₂Si, Mo₂ at 1.0 Å, Mo₂Si₂ at 2.4 Å", "on_the_relaxed_bare_face": "each element's outermost atom lies at a depth of 0.0 Å for Si and 0.2 Å for Mo", "bare_work_function_eV": 4.57}, "film": {"formula": "MgB2", "space_group": "P6/mmm", "lattice_lengths_A": [3.068, 3.068, 3.491], "face": "(10-10)", "cells_in_the_ending": 1, "outer_planes_before_relaxing": "B, B at 0.9 Å, Mg at 1.8 Å, B at 2.7 Å", "on_the_relaxed_bare_face": "each element's outermost atom lies at a depth of 0.0 Å for B and 1.5 Å for Mg", "note": "The lattice lengths are the unstrained crystal's, and the bare levels the strained film's.", "bare_work_function_eV": 4.81}, "fit": "6 cells of MgB₂(10-10) on 2 of Mo₅Si₃(110), with [0001] along [1-1-1], in 66.6 Å² and 154 atoms; the film is strained by +4.3% and −0.6% in the plane and −0.3% along its normal", "values": {"work_of_separation_J_per_m2": 4.76, "shortest_distance_across_A": 2.05, "contact_potential_eV": 0.24}, "standard_errors": {}, "definitions": {"work_of_separation_J_per_m2": "The energy to part the interface into two relaxed slabs, with the film still strained.", "shortest_distance_across_A": "The shortest distance between an atom of the substrate and one of the film.", "contact_potential_eV": "The film's work function less the substrate's, on the bare faces that join."}, "search": ["the learned potential PET-MAD, with D3's dispersion, relaxed 48 placings of 6 pairs of endings, and has a work of separation of 4.99 J/m² for this one", "Mo₅Si₃ ends, before relaxing and in one cell of its face, in Mo₂Si, Mo₂ at 1.0 Å, Mo₂Si₂ at 2.4 Å", "MgB₂ ends, before relaxing and in one cell of its face, in B, B at 0.9 Å, Mg at 1.8 Å, B at 2.7 Å"], "other_endings": ["in the same DFT with Mo₅Si₃ ending in Si, Mo₂Si at 1.0 Å, Mo₂ at 2.0 Å (the cut goes through a plane of Si₂, and leaves it partly filled, with Si), which ranks 1.46 J/m² behind: contact potential −0.08 eV and work of separation 3.39 J/m², with a bare work function of 4.89 eV for Mo₅Si₃ and B–Si nearest across (its joined cell's furthest atom, of Si, moved 0.53 Å)"], "bonding": "shortest distance across 2.05 Å (B–Si, the film's atom first); contacts within 1.17 times their covalent radii and 0.7 Å of both atoms' shortest: B–Si 3.0 per nm² at 2.05–2.19 Å, B–Mo 42.0 per nm² at 2.08–2.65 Å", "structure": {"cell_A": [[-2.446, 6.812, 0.0], [-9.784, 0.0, 0.0], [0.0, 0.0, 40.32]], "symbols": "Si Si Mo Mo Si Mo Mo Mo Mo Si Si Mo Mo Si Mo Mo Si Si Mo Mo Si Mo Mo Mo Mo Si Si Mo Mo Si Mo Mo Si Si Mo Mo Si Mo Mo Mo Mo Si Si Mo Mo Si Mo Mo Si Si Mo Mo Si Mo Mo Mo Mo Si Si Mo Mo Si Mo Mo Mg B B Mg B B Mg B B Mg B B Mg B B Mg B B Mg B B Mg B B Mg B B Mg B B Mg B B Mg B B Mg B B Mg B B Mg B B Mg B B Mg B B Mg B B Mg B B Mg B B Mg B B Mg B B Mg B B Mg B B Mg B B Mg B B Mg B B Mg B B Mg B B Mg B B", "substrate_atoms": 64, "positions_from_the_learned_potential_A": [[-6.12, 0.0, 7.31], [-8.57, 0.0, 7.32], [-2.45, 4.76, 8.34], [-2.44, 2.07, 8.35], [-9.78, 3.41, 8.33], [-9.79, 1.04, 9.32], [-9.78, 5.78, 9.32], [-1.22, 3.41, 10.72], [-3.67, 3.41, 10.72], [-2.44, 5.71, 10.71], [-2.45, 1.11, 10.7], [-9.78, 5.81, 12.07], [-9.78, 1.0, 12.07], [-9.78, 3.41, 12.98], [-2.45, 2.05, 13.1], [-2.45, 4.76, 13.1], [-8.56, 0.0, 14.11], [-6.12, 0.0, 14.11], [-9.79, 4.75, 15.09], [-9.79, 2.07, 15.09], [-2.46, 3.39, 15.24], [-2.44, 1.0, 16.18], [-2.45, 5.8, 16.08], [-3.66, 3.36, 17.58], [-1.24, 3.4, 17.52], [-9.79, 5.69, 17.44], [-9.81, 1.13, 17.45], [-2.39, 5.79, 18.73], [-2.36, 0.91, 19.12], [-2.42, 3.44, 20.01], [-9.78, 2.06, 19.81], [-9.72, 4.89, 19.88], [-1.23, 0.0, 7.31], [-3.67, 0.0, 7.32], [-7.34, 4.76, 8.34], [-7.34, 2.07, 8.35], [-4.89, 3.41, 8.33], [-4.89, 1.04, 9.32], [-4.89, 5.78, 9.32], [-6.12, 3.41, 10.72], [-8.57, 3.41, 10.72], [-7.34, 5.71, 10.71], [-7.34, 1.11, 10.7], [-4.89, 5.81, 12.07], [-4.89, 1.0, 12.07], [-4.89, 3.41, 12.98], [-7.34, 2.05, 13.1], [-7.34, 4.76, 13.1], [-3.67, 0.0, 14.11], [-1.22, 0.0, 14.11], [-4.89, 4.74, 15.13], [-4.88, 2.07, 15.12], [-7.3, 3.41, 15.22], [-7.33, 1.02, 16.06], [-7.32, 5.79, 16.13], [-8.56, 3.42, 17.46], [-6.13, 3.41, 17.59], [-4.92, 5.71, 17.55], [-4.88, 1.06, 17.48], [-7.39, 5.8, 19.0], [-7.37, 1.04, 18.71], [-7.41, 3.36, 19.89], [-4.81, 1.83, 19.87], [-4.72, 4.91, 19.99], [-4.58, 1.15, 33.01], [-6.62, 2.28, 32.09], [-5.19, 2.85, 31.34], [-6.01, 0.58, 30.39], [-5.19, 2.85, 29.54], [-3.76, 3.42, 28.69], [-4.58, 1.15, 27.8], [-6.62, 2.29, 26.92], [-5.19, 2.85, 26.04], [-6.01, 0.59, 25.2], [-5.2, 2.87, 24.3], [-3.75, 3.38, 23.4], [-4.54, 1.2, 22.65], [-6.64, 2.23, 21.74], [-5.59, 3.31, 21.07], [-5.81, 4.55, 33.01], [-7.84, 5.69, 32.09], [-6.42, 6.26, 31.34], [-7.23, 3.99, 30.39], [-6.41, 6.26, 29.54], [-2.54, 0.02, 28.69], [-5.8, 4.56, 27.8], [-7.84, 5.69, 26.92], [-6.41, 6.26, 26.04], [-7.24, 3.99, 25.18], [-6.42, 6.31, 24.26], [-2.49, 0.04, 23.39], [-5.85, 4.73, 22.7], [-7.86, 6.13, 21.42], [-6.24, 6.56, 20.7], [-8.66, 3.42, 33.01], [-10.69, 4.55, 32.09], [-9.27, 5.12, 31.34], [-10.08, 2.85, 30.39], [-9.27, 5.12, 29.54], [-7.84, 5.69, 28.69], [-8.65, 3.42, 27.8], [-10.69, 4.56, 26.92], [-9.27, 5.12, 26.04], [-10.07, 2.84, 25.18], [-9.25, 5.11, 24.25], [-7.85, 5.77, 23.33], [-8.73, 3.45, 22.45], [-10.78, 4.62, 21.78], [-6.5, 0.33, 20.56], [-7.44, 0.01, 33.01], [-9.47, 1.15, 32.09], [-8.05, 1.72, 31.34], [-11.31, 6.26, 30.39], [-8.05, 1.72, 29.54], [-6.62, 2.29, 28.69], [-7.43, 0.02, 27.8], [-9.47, 1.15, 26.92], [-8.04, 1.72, 26.04], [-11.3, 6.25, 25.23], [-8.06, 1.73, 24.31], [-6.63, 2.3, 23.48], [-9.91, 6.78, 22.68], [-9.4, 1.01, 21.73], [-7.92, 1.41, 20.88], [-1.73, 2.28, 33.01], [-3.76, 3.42, 32.09], [-2.34, 3.99, 31.34], [-3.15, 1.72, 30.39], [-2.34, 3.99, 29.54], [-10.7, 4.56, 28.69], [-1.72, 2.29, 27.8], [-3.76, 3.42, 26.92], [-2.34, 3.99, 26.04], [-3.14, 1.72, 25.19], [-2.33, 3.92, 24.3], [-10.7, 4.49, 23.45], [-1.71, 2.18, 22.44], [-3.93, 3.39, 21.62], [-11.66, 5.61, 20.8], [-2.95, 5.69, 33.01], [-2.54, 0.01, 32.09], [-1.12, 0.58, 31.34], [-4.37, 5.12, 30.39], [-1.12, 0.58, 29.54], [-9.47, 1.15, 28.69], [-2.95, 5.69, 27.8], [-2.54, 0.02, 26.92], [-1.11, 0.58, 26.04], [-4.39, 5.11, 25.23], [-1.1, 0.59, 24.3], [-9.46, 1.13, 23.44], [-3.0, 5.61, 22.77], [-4.81, 6.64, 21.58], [-3.22, 6.8, 20.72]], "relaxed_positions_A": [[-6.12, 0.0, 7.31], [-8.57, 0.0, 7.32], [-2.45, 4.76, 8.34], [-2.44, 2.07, 8.35], [-9.78, 3.41, 8.33], [-9.79, 1.04, 9.32], [-9.78, 5.78, 9.32], [-1.22, 3.41, 10.72], [-3.67, 3.41, 10.72], [-2.44, 5.71, 10.71], [-2.45, 1.11, 10.7], [-9.78, 5.81, 12.07], [-9.78, 1.0, 12.07], [-9.78, 3.41, 12.98], [-2.45, 2.05, 13.1], [-2.45, 4.76, 13.1], [-8.56, 0.0, 14.11], [-6.12, 0.0, 14.11], [-9.79, 4.76, 15.11], [-9.8, 2.05, 15.14], [-2.45, 3.41, 15.26], [-2.43, 1.0, 16.17], [-2.45, 5.83, 16.13], [-3.66, 3.37, 17.58], [-1.25, 3.42, 17.57], [-9.79, 5.7, 17.48], [-9.75, 1.15, 17.53], [-2.48, 5.76, 18.78], [-2.37, 0.94, 18.96], [-2.51, 3.46, 20.05], [-9.91, 2.28, 19.95], [-9.62, 4.98, 19.96], [-1.23, 0.0, 7.31], [-3.67, 0.0, 7.32], [-7.34, 4.76, 8.34], [-7.34, 2.07, 8.35], [-4.89, 3.41, 8.33], [-4.89, 1.04, 9.32], [-4.89, 5.78, 9.32], [-6.12, 3.41, 10.72], [-8.57, 3.41, 10.72], [-7.34, 5.71, 10.71], [-7.34, 1.11, 10.7], [-4.89, 5.81, 12.07], [-4.89, 1.0, 12.07], [-4.89, 3.41, 12.98], [-7.34, 2.05, 13.1], [-7.34, 4.76, 13.1], [-3.67, 0.0, 14.11], [-1.22, 0.0, 14.11], [-4.87, 4.77, 15.12], [-4.88, 2.05, 15.1], [-7.32, 3.4, 15.25], [-7.35, 1.01, 16.13], [-7.33, 5.8, 16.1], [-8.57, 3.42, 17.53], [-6.12, 3.41, 17.55], [-4.87, 5.67, 17.51], [-4.92, 1.12, 17.42], [-7.3, 5.86, 18.76], [-7.33, 0.94, 18.92], [-7.4, 3.47, 19.86], [-4.7, 1.9, 19.8], [-4.9, 4.87, 20.01], [-4.64, 0.89, 33.0], [-6.67, 2.02, 32.08], [-5.25, 2.59, 31.33], [-6.06, 0.32, 30.38], [-5.24, 2.59, 29.53], [-3.82, 3.16, 28.68], [-4.63, 0.89, 27.79], [-6.67, 2.03, 26.91], [-5.24, 2.59, 26.03], [-6.06, 0.31, 25.18], [-5.24, 2.6, 24.25], [-3.82, 3.17, 23.36], [-4.59, 0.92, 22.6], [-6.57, 1.74, 21.49], [-5.76, 3.17, 21.05], [-5.86, 4.29, 33.0], [-7.89, 5.43, 32.08], [-6.47, 6.0, 31.33], [-7.28, 3.73, 30.38], [-6.47, 6.0, 29.53], [-2.59, -0.24, 28.68], [-5.85, 4.3, 27.79], [-7.89, 5.43, 26.91], [-6.46, 6.0, 26.03], [-7.29, 3.71, 25.16], [-6.47, 6.05, 24.27], [-2.55, -0.19, 23.38], [-5.84, 4.52, 22.73], [-8.06, 5.52, 21.63], [-6.35, 6.61, 20.59], [-8.71, 3.16, 33.0], [-10.75, 4.29, 32.08], [-9.32, 4.86, 31.33], [-10.14, 2.59, 30.38], [-9.32, 4.87, 29.53], [-7.89, 5.43, 28.68], [-8.71, 3.16, 27.79], [-10.74, 4.3, 26.91], [-9.32, 4.87, 26.03], [-10.13, 2.58, 25.16], [-9.32, 4.82, 24.23], [-7.89, 5.4, 23.37], [-8.65, 3.16, 22.51], [-10.66, 3.97, 21.59], [-5.74, 0.05, 20.64], [-7.49, -0.25, 33.0], [-9.52, 0.89, 32.08], [-8.1, 1.46, 31.33], [-11.36, 6.0, 30.38], [-8.1, 1.46, 29.53], [-6.67, 2.03, 28.68], [-7.48, -0.24, 27.79], [-9.52, 0.89, 26.91], [-8.1, 1.46, 26.03], [-11.35, 5.97, 25.15], [-8.08, 1.44, 24.25], [-6.63, 1.95, 23.42], [-9.96, 6.52, 22.55], [-9.51, 0.85, 21.77], [-8.13, 1.45, 20.93], [-1.78, 2.02, 33.0], [-3.82, 3.16, 32.08], [-2.39, 3.73, 31.33], [-3.2, 1.46, 30.38], [-2.39, 3.73, 29.53], [-10.75, 4.3, 28.68], [-1.78, 2.03, 27.79], [-3.81, 3.16, 26.91], [-2.39, 3.73, 26.03], [-3.2, 1.47, 25.16], [-2.4, 3.69, 24.24], [-10.76, 4.18, 23.32], [-1.79, 1.96, 22.44], [-4.05, 3.26, 21.59], [-11.32, 6.81, 20.43], [-3.0, 5.43, 33.0], [-2.59, -0.25, 32.08], [-1.17, 0.32, 31.33], [-4.43, 4.86, 30.38], [-1.17, 0.32, 29.53], [-9.52, 0.89, 28.68], [-3.0, 5.43, 27.79], [-2.59, -0.24, 26.91], [-1.16, 0.32, 26.03], [-4.4, 4.88, 25.19], [-1.15, 0.32, 24.28], [-9.52, 0.85, 23.47], [-2.96, 5.33, 22.42], [-4.93, 6.56, 21.59], [-3.4, 6.96, 20.64]], "largest_force_eV_per_A": 0.052}, "notes_on_the_results": {"warnings": ["The joined cell has rearranged, moving an atom of B in MgB₂ by 3.2 Å, and another search could end elsewhere.", "The crystals have begun to react or mix, and the values include that. These atoms have lost at least half of their shortest bonds to their own crystal, and are bonded to the other: 1 B of MgB₂ (from B to Mo)."]}, "run_times": ["structure search with the learned potential PET-MAD and D3 (154 atoms): 340 s on 16 vCPUs (Intel Xeon).", "r²SCAN+rVV10 relaxation of a slab in our DFT code, 5 runs (64 to 154 atoms): 65 to 948 s each on 16 vCPUs (Intel Xeon).", "r²SCAN+rVV10 single point of a slab in our DFT code, 5 runs (64 to 154 atoms): 53 to 286 s each on 16 vCPUs (AMD EPYC, Intel Xeon)."]}